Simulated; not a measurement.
{"formula": "CeAuBr6", "space_group": "C2/m", "property": "magnetic ground state among collinear orders", "method": {"name": "r²SCAN+rVV10", "program": "dft", "known_error": "On insulators without a U in our tests, it told rightly whether a magnet has a net moment or is an antiferromagnet in 124 of 135, missed measured ordered moments by 0.4 μB on average, and gave an order to 9 of 22 that really have none. Its competing phases and elements may have used any of our builds. Put on one zero, their energies agreed within 0.13 meV per atom in nine of ten, but about one magnetic run in fifty ended in another state."}, "notes": ["The moments are spins alone, and a site's is that within a sphere whose radius is about 0.4 of its atom's shortest bond.", "A label such as Br2 counts that element's sites, in the structure's order.", "The values with spin–orbit coupling rest on a further run, with no atom moved and the spins started along c. All the others leave it out.", "r²SCAN leaves the 4f electron of trivalent Ce at the Fermi level, which can make an insulator a metal. A partly filled 4f shell has several states in r²SCAN, and a calculation can end in one that is up to 0.1 eV per atom above the lowest.", "Without a U, the gap in r²SCAN+rVV10 of a compound with moments on an open d shell can be several times too narrow."], "caution": "Some of these results are doubtful; see the notes after them.", "values": {"magnetic_order": "antiferromagnetic", "kind_of_order_is_decided_in_this_method": true, "net_moment_μB_per_formula_unit": 0.0, "site_moments_μB": {"Ce": [0.18, -0.18], "Au": [0.3, -0.3], "Br2": [0.08, -0.08]}, "with_spin_orbit": {"sizes_of_spin_moments_μB": {"Ce": 0.17, "Au": 0.3}}, "without_it_on_the_same_k_points": {"sizes_of_spin_moments_μB": {"Ce": 0.18, "Au": 0.3}}, "list_of_orders": [{"order": "the ground state's order (spins opposed in all of the Au–Au pairs at 6.58 Å and none at 6.89 Å)", "energy_meV_per_magnetic_atom": -4.5}, {"order": "spins opposed in half of the Au–Au pairs at 6.58 Å and half at 6.89 Å", "energy_meV_per_magnetic_atom": -2.8}, {"order": "spins opposed in none of the Au–Au pairs at 6.58 Å and half at 6.89 Å", "energy_meV_per_magnetic_atom": -2.1}, {"order": "spins opposed in half of the Au–Au pairs at 6.58 Å and all at 6.89 Å", "energy_meV_per_magnetic_atom": -1.0}, {"order": "parallel spins", "energy_meV_per_magnetic_atom": 0}]}, "structure": {"cell": {"a": 6.876, "b": 11.236, "c": 6.899, "beta": 99.72}, "sites": [["Ce", "2a", 0, 0, 0], ["Au", "2c", 0, 0, 0.5], ["Br", "4i", 0.3567, 0, 0.2379], ["Br", "8j", 0.1414, 0.1657, 0.7417]], "relaxed_in": "r²SCAN+rVV10", "starting_structure": "a calculated one from the Alexandria database"}, "ground_state": {"method": "r²SCAN+rVV10", "program": "dft", "energy_above_hull_meV_per_atom": 90}, "notes_on_the_results": {"notes": ["By their coarse meshes of k-points, the list's energies can be several meV off.", "Au spins are opposed in all of the Au–Au pairs at 6.59 Å and in none at 6.88 Å. Ce spins are opposed in all of the Ce–Ce pairs at 6.59 Å and in none at 6.88 Å. The spins form alternating (010) layers, 5.6 Å apart.", "This is the lowest state found from 11 collinear starts. The list's distances and energies, per Ce or Au atom, are from rougher runs with fewer k-points, on the structure relaxed from parallel spins. With the two compared states relaxed and with the full k-points, this state lies 4.9 meV per Ce or Au atom below parallel spins. The list leaves out further states, from +1.4 up.", "Its Ce comes out tetravalent, with no moment, which is doubtful in a compound without N, O, F or Cl: in our tests Ce was trivalent in all 30 such compounds that had a gap and a measured structure, though most of their formulas ask for that. So the real crystal, if it exists, may have moments on Ce, and then a narrower gap or none, whatever the method's usual error."]}}